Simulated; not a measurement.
{"formula": "ScHfN2", "space_group": "R-3m", "property": "barrier to an atom's migration", "of": {"atom": "N", "mechanism": "vacancy", "path": "the easiest that leads in all three directions"}, "method": {"name": "r²SCAN in a supercell, on paths from nudged elastic bands in the learned potential PET-MAD", "program": "The DFT code, with UPET 0.3.1 and ASE 3.30 for the paths", "known_error": ""}, "notes": ["The barrier is the least energy, above the lowest form of one isolated vacancy, at which the hops that were found join into one network in three directions. The energy to make the vacancy, its binding to other defects, and zero-point motion are left out.", "The supercell has 64 atoms and repeats every 9.0 Å, with the crystal's lattice held. The vacancy is neutral, since the crystal is a metal.", "The potential's own figures and the size corrections come from structures that the learned potential PET-MAD relaxed and DFT didn't. The potential was trained on r²SCAN.", "Each energy has its own size correction, for the strain between the defect and its periodic copies, which the potential finds in a cell of 256 atoms.", "The limiting hop is that of DFT's path, and needn't be the one that sets the potential's own barrier.", "The search follows a limited number of forms and hops, and can miss a lower path.", "Fixed settings of the search for hops, unless a run says otherwise: BFGS relaxes the defect's forms to 0.015 eV/Å or for 150 steps, whichever comes first. Each hop is first relaxed halfway along, in up to 5 of the roomiest ways past the atoms in between. Only hops that may bear on a barrier, and a few more, get a band, by one of those ways. Another way gets one only if its middle lies below that band's top, so a lower way can be missed. A band starts with 5 to 9 images between its ends, and has springs of 1 eV/Å² and the improved tangent. FIRE moves it to 0.3 eV/Å or for 25 steps, and then, with its top image climbing and looser limits for the others, to 0.04 eV/Å or for 80 steps. A band that passes a resting place is split there. A top image that hasn't settled is then moved on its own, by BFGS. A hop is given up if its ends relax to other places, if over 0.12 eV/Å is left on its top image, or if an atom jumps over 2.2 Å between images. In a larger cell BFGS relaxes each form and saddle to 0.01 eV/Å or for 110 steps, with a saddle kept from moving along its unstable mode, or along its band if none is found. It counts as lost there if its fastest atom's distance to one of its 4 nearest neighbours changes by over 0.3 Å. Any band still running 120 minutes into the search is stopped, and so is any relaxation at 180 minutes.", "Fixed settings of the denser bands in PET-MAD: up to 12 hops that still have no saddle, and may decide the easiest path or the barrier that was asked for, get such bands from two starts, and keep the lower. Those have 7 to 35 images between their ends, whatever number the run has set, and springs of 5 eV/Å². FIRE moves them whole for up to 250 steps, and only then do their top images climb, by BFGS. They are given up 220 minutes into the search, and in this potential the search's other two limits on time are 180 minutes longer than usual.", "Fixed settings of DFT's correction of a hop: it takes up to 10 quasi-Newton steps, which start from the potential's force constants and move no atom over 0.2 Å. They end once the next is predicted to change the energy by under 0.02 eV, or 0.06 after the last that is allowed, and that change is added. A saddle whose first forces reach 0.15 eV/Å (rms) is also tested by a step off it, if any step is left.", "The values leave out spin–orbit coupling."], "caution": "Some of these results are doubtful; see the notes after them.", "values": {"barrier_in_all_three_directions_eV": 4.68, "hops_calculated_in_DFT": [{"between": "two N sites", "length_Å": 3.23, "direction": "along ⟨2 −2 1⟩", "saddle_above_the_lowest_form_eV": 4.59}, {"between": "two N sites", "length_Å": 3.15, "direction": "along ⟨2 −2 1⟩", "saddle_above_the_lowest_form_eV": 4.68}], "neighbours_of_the_moving_atom": {"at_the_limiting_saddle": "2 Hf at 1.91 Å, 1 more Hf at 2.59 Å and 2 Sc at 2.66 to 2.81 Å", "nearest_other_atom_there": "Hf at 2.75 Å", "nearest_Hf_there_had_they_not_moved": "1.60 Å", "nearest_Hf_when_it_is_on_its_lattice_site": "3 at 2.24 Å"}, "size_correction_in_the_barrier_eV": -0.14, "by_the_learned_potential_alone": {"barrier_in_all_three_directions_eV": 4.44, "energies_along_the_limiting_hop_without_size_correction_eV": [0.0, 1.3, 3.51, 4.51, 3.58, 1.37, 0.01], "limiting_hop_bows_by_Å": 0.0}}, "structure": {"cell": {"a": 3.188, "c": 15.632}, "sites": [["Sc", "3a", 0, 0, 0], ["Hf", "3b", 0, 0, 0.5], ["N", "6c", 0, 0, 0.2484]], "relaxed_in": "r²SCAN", "starting_structure": "a calculated one, made by putting other elements into a structure from the Materials Project or the Crystallography Open Database and relaxing it with the learned potential PET-OMat"}, "ground_state": {"method": "r²SCAN", "program": "dft", "energy_above_hull_meV_per_atom": 0, "magnetic_order": "none"}, "notes_on_the_results": {"notes": ["On the potential's vacancy and saddle, r²SCAN found forces of 0.18 eV/Å (rms). Relaxing them in r²SCAN moved atoms by up to 0.05 Å. That took 1 step for the vacancy and 1 step for the saddle.", "Of 5 candidate hops, the potential has a finished band for 3. The search dropped 2 of the 5 beforehand, for lying over about 5 eV halfway or for sliding to another resting place. With no correction for the cell's size, it has the limiting hop's top at 4.51 eV. The lowest hop that this calculation left to the potential is one of 3.19 Å along a, with its top at 4.36 eV.", "The easiest path, which crosses the crystal in the ab plane, takes 4.28 eV, by a calculation that rests partly on structures which only the potential relaxed.", "The potential's own barrier is rough, as any over 3 eV is, since a potential learns few cells that are so squeezed.", "In the supercell the potential has 4.36 eV for the saddle that limits its own easiest path, and on the same structures, with no atom moved, a second potential, PET-OMat, has 4.26 eV."]}, "run_times": {"this_property": ["The learned potential PET-MAD, relaxations and nudged elastic bands for a vacancy's hops, then single points of the smaller cell in PET-OMat (63 atoms, at least 3 paths, minima and saddles relaxed again with 255 atoms): 1.9 min on 16 vCPUs (AMD EPYC).", "The learned potential PET-MAD, finite-difference Hessian to precondition DFT's steps, 3 runs (63 atoms): 43 to 74 s each on 4 vCPUs (AMD EPYC), summing to 3.1 min.", "r²SCAN single point, 6 runs (63 atoms, 108 k-points): 49 s to 3.5 min each on 16 vCPUs (Intel Xeon), summing to 15 min.", "Together these used 4.6 vCPU-hours."]}}